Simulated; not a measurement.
{"formula": "Zr3Ru3Ge2Si", "space_group": "P-62m", "property": "band gap", "method": {"name": "HSE06, without phonons or spin–orbit coupling", "program": "dft", "known_error": "In our tests HSE06 closed several narrow gaps, of up to 0.3 eV, and an optical one of 0.75 eV. A zero can also be false where the real crystal has a lower symmetry."}, "values": {"band_gap_eV": 0.0}, "structure": {"cell": {"a": 6.771, "c": 3.684}, "sites": [["Zr", "3f", 0.4094, 0, 0], ["Ru", "3g", 0.7601, 0, 0.5], ["Ge", "2d", "1/3", "2/3", 0.5], ["Si", "1a", 0, 0, 0]], "relaxed_in": "r²SCAN", "starting_structure": "a guess, made by putting other elements into another crystal's structure, and relaxing or resizing it with learned potentials"}, "ground_state": {"method": "r²SCAN", "program": "dft", "energy_above_hull_meV_per_atom": 0, "band_gap_eV": 0.0, "magnetic_order": "none"}, "run_times": {"this_property": ["HSE06 single point with band energies (9 atoms, 128 k-points, bands at 10 k-points): 3.8 min on 16 vCPUs (AMD EPYC)."]}}